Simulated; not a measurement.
{"formula": "MnGeAs2", "space_group": "I-42d", "property": "relaxed structure and ground state", "method": {"name": "PBE", "program": "VASP 6.6.1", "in_general": "The crystal is relaxed with density functional theory in VASP, a plane-wave PAW code, using PBE, a GGA functional, with spin. DFT starts from a learned potential's guess (PET-MAD or PET-OMat) where that lies near the starting structure, and from the starting structure too where the guess goes far. A few collinear magnetic orders are tried wherever a moment survives, and the relaxation keeps the starting symmetry unless such an order lowers it. All this is at 0 K, for perfectly ordered crystals, without zero-point energy, spin–orbit coupling, a Hubbard U or long-range dispersion forces. VASP gives the energies, forces and stresses, and our own optimiser moves the atoms and the cell, with the stress corrected for the finite cutoff."}, "values": {"volume_Å3_per_atom": 23.64, "density_g_per_cm3": 4.87, "formation_energy_eV_per_atom": 0.019, "band_gap_eV": 0.54, "least_direct_gap_eV": 0.75, "magnetic_order": "antiferromagnetic", "net_spin_moment_μB_per_formula_unit": 0.0, "largest_atomic_spin_moment_μB": 3.72}, "structure": {"cell": {"a": 5.824, "c": 11.149}, "sites": [["Mn", "4a", 0, 0, 0], ["Ge", "4b", 0, 0, 0.5], ["As", "8d", 0.252, 0.25, 0.125]], "relaxed_in": "PBE", "starting_structure": "a calculated one from the Alexandria database", "before_relaxation": {"space_group": "I-42d", "cell": {"a": 5.791, "c": 11.388}, "sites": [["Mn", "4a", 0, 0, 0], ["Ge", "4b", 0, 0, 0.5], ["As", "8d", 0.2445, 0.25, 0.125]]}}, "notes_on_the_results": {"notes": ["Relaxed MnGeAs₂: space group I-42d, 8 atoms in the primitive cell, 23.64 Å³ per atom, 4.87 g/cm³", "Neighbours: Mn has 4 As at 2.49 Å [MnAs₄ tetrahedron]. Ge has 4 As at 2.48 Å [GeAs₄ tetrahedron]. As has 2 Ge at 2.48 Å and 2 Mn at 2.49 Å.", "Formation energy: 0.019 eV per atom, from α-Mn (space group I-43m, taken as ferrimagnetic, unlike the real metal), Ge (space group Fd-3m) and grey As (space group R-3m).", "Magnetism: antiferromagnetic, with no net moment. Spins are opposed in all of the Mn–Mn pairs at 4.03 Å and in none at 5.82 Å. The spins form alternating (001) layers, 2.8 Å apart. The moments within atomic spheres, whose radii are about 0.4 of each atom's shortest bond and so grow with it, are Mn ±3.72 μB.", "This is the lowest state found from six collinear starts. On the structure relaxed from parallel spins, rougher runs with fewer k-points give the states these energies in meV per Mn, by the share of Mn–Mn pairs that are opposed: this order (all at 4.06 Å and none at 5.79 Å), −149; 3/4 at 4.06 Å and half at 5.79 Å, −109; half at 4.06 Å and none at 5.79 Å, −55; half at 4.06 Å and all at 5.79 Å, −50; parallel, 0. With each relaxed and with the full k-points, this state lies 166 meV per Mn below parallel spins. The list leaves out further states, from −47 up. In the list, the states at −109, −55, −50 and 0 are metals.", "Band gap (PBE): 0.54 eV, indirect, from Γ to the zone-boundary point k = (0, 0, 1). The least direct gap is 0.75 eV, at a point near k = (0, 0, 0.22). Here k is in the reciprocal axes of the conventional cell."]}, "run_times": {"this_calculation": ["The learned potential PET-OMat, first guess at the structure, which DFT may not use (8 atoms): 14 s on 4 vCPUs (AMD EPYC).", "VASP, PBE single point, 6 runs (8 atoms, spin-polarised): from 39 s (32 k-points, light settings) to 2.1 min (245 k-points) on 16 vCPUs, summing to 7.2 min.", "VASP, PBE single point, 4 runs (16 atoms, 64 k-points, spin-polarised, light settings): 3.0 to 4.7 min each on 32 vCPUs (AMD EPYC), summing to 15 min.", "The learned potential PET-OMat, finite-difference Hessian to precondition DFT's relaxation, 3 runs (8 atoms): 6 to 9 s each on 4 vCPUs (Intel Xeon), summing to 23 s.", "VASP, PBE relaxation, 3 runs (8 atoms, spin-polarised): from 3.3 min (75 k-points, 4 steps) to 5.7 min (245 k-points, 4 steps) on 16 vCPUs, summing to 14 min.", "VASP, PBE single point with band energies (8 atoms, 5×5×5 k-mesh, bands at 119 k-points, spin-polarised): 6.8 min on 16 vCPUs (AMD EPYC).", "Together these used 16 vCPU-hours."]}}